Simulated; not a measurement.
{"formula": "Ca3IrN3", "space_group": "Cmcm", "property": "plasma frequency and Fermi velocity", "method": {"name": "r²SCAN", "program": "The DFT code and BoltzTraP2 26.3.1", "known_error": "In our tests on 28 metals, its plasma frequencies missed the measured ones by 13% in the median and were mostly too high, most of all in the magnets Fe and FeSn, at 1.7 and 2.6 times the measured."}, "notes": ["BoltzTraP2 interpolated the bands from 1134 irreducible k-points. The sums over the Fermi surface are at 300 K, without spin–orbit coupling. The plasma frequency is Drude's, unscreened. All electrons are taken to have one mean free path λ, which isn't calculated. Correlations that make electrons heavier are left out."], "values": {"plasma_frequency_eV": 1.5, "rms_fermi_velocity_1e5_m_per_s": 1.76, "resistivity_times_mean_free_path_1e-16_ohm_m2": 41.9, "lowest_plasma_frequency_eV": 0.69, "highest_plasma_frequency_eV": 1.77, "resistivity_times_mean_free_path_along_best_axis_1e-16_ohm_m2": 29.5, "resistivity_times_mean_free_path_along_worst_axis_1e-16_ohm_m2": 167}, "structure": {"cell": {"a": 8.499, "b": 10.345, "c": 4.948}, "sites": [["Ca", "4c", 0, 0.1067, 0.25], ["Ca", "8g", 0.2136, 0.3841, 0.25], ["Ir", "4c", 0, 0.6953, 0.25], ["N", "4c", 0, 0.8798, 0.25], ["N", "8g", 0.2061, 0.6213, 0.25]], "relaxed_in": "r²SCAN", "starting_structure": "a calculated one from the Open Quantum Materials Database"}, "ground_state": {"method": "r²SCAN", "program": "dft", "energy_above_hull_meV_per_atom": 0, "magnetic_order": "none"}, "notes_on_the_results": {"notes": ["The plasma frequency is 1.77 eV along a, 1.76 along c and 0.69 along b, with a root mean square of 1.50. On their own k-mesh, these sums have 0.43 states per eV and atom at the Fermi level.", "The resistivity times λ is 29.5 × 10⁻¹⁶ Ω m² along a, 31.7 along c and 167 along b, with a harmonic mean of 41.9."]}, "run_times": {"this_property": ["r²SCAN single point with band energies, 7 runs (14 atoms, 200 k-points): from 10 s (bands at 64 k-points) to 35 s (bands at 1,134 k-points) on 16 vCPUs (AMD EPYC), summing to 1.9 min.", "BoltzTraP2, band interpolation and Boltzmann transport, 4 runs (14 atoms): from 2 s (5 bands, 64 irreducible k-points) to 7 s (6 bands, 1,134 irreducible k-points) on 4 vCPUs (AMD EPYC), summing to 16 s.", "Together these used 32 vCPU-minutes."]}}